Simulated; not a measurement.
{"formula": "Sn3Ir2Se3", "space_group": "R-3", "property": "band gap", "method": {"name": "HSE06, without phonons or spin–orbit coupling, but for the values that name the coupling", "program": "dft", "known_error": "In our tests on nine compounds of Pd, Pt or Ir without moments, none an oxide, fluoride or chloride, HSE06 missed the measured gap by 0.3 eV on average, either way."}, "notes": ["In our tests on eight semiconductors of Ru or Ir, HSE06's gaps were 0.3 eV wider than measured on average, and r²SCAN's were the nearer in six.", "The change that spin–orbit coupling makes to the gap is from HSE06 made self-consistent with it."], "values": {"band_gap_eV": 1.1, "gap_type": "direct", "valence_top_at": "Γ", "conduction_bottom_at": "Γ", "least_direct_gap_eV": 1.1, "band_gap_with_spin_orbit_eV": 1.12, "least_direct_gap_with_spin_orbit_eV": 1.12}, "structure": {"cell": {"a": 12.751, "c": 15.641}, "sites": [["Sn", "18f", 0.0103, 0.1716, 0.3396], ["Sn", "18f", 0.0608, 0.605, 0.6067], ["Ir", "6c", 0, 0, 0.2462], ["Ir", "18f", 0.0004, 0.5002, 0.7549], ["Se", "18f", 0.0173, 0.1812, 0.8344], ["Se", "18f", 0.0523, 0.6009, 0.1005]], "relaxed_in": "r²SCAN", "starting_structure": "a calculated one from the Materials Project"}, "ground_state": {"method": "r²SCAN", "program": "dft", "energy_above_hull_meV_per_atom": 0, "band_gap_eV": 0.73, "band_gap_with_spin_orbit_eV": 0.75, "magnetic_order": "none"}, "run_times": {"this_property": ["HSE06 single point with band energies (32 atoms, 2×2×2 k-mesh, bands at 1 k-point): 2.3 min on 32 vCPUs (Intel Xeon).", "HSE06 single point, 2 runs (32 atoms, 2×2×2 k-mesh): 1.9 to 2.2 min each on 16 vCPUs (AMD EPYC).", "HSE06+SOC single point (32 atoms, 2×2×2 k-mesh): 28 min on 32 vCPUs (Intel Xeon).", "Together these used 17 vCPU-hours."]}}